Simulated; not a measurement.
{"formula": "Sr(NH3)2Cl2", "space_group": "C2/m", "property": "orbital make-up of the electronic states", "method": {"name": "r²SCAN+rVV10, with Löwdin's projections of the states", "program": "our DFT code", "known_error": "In our tests on 61 crystals, our DFT code and VASP agreed within 0.05 eV on a centre and 1 point on a share nine times in ten, but another choice of orbitals often changes a share by 10 to 60% of itself, and typically moves a centre by 0.1 eV, or by 0.3 for an early metal's d and 0.7 for a metal's p."}, "notes": ["Our DFT code projects the states on free atoms' orbitals, made orthogonal by Löwdin's method, and our own script averages over energy, so counts and shares are approximate.", "A shell's centre is the mean energy of the middle 80% of its filled states, over all its element's atoms, and its marks are the means around their 10% and 90% points. Its count includes its share of the bonds, so a formally empty shell has one too.", "What a shell has below the lowest energy that is counted, as in the 2s bands of N, O and F, is left out, so its count can be short.", "Energies are from the valence-band top, and states are counted down to −12 eV. A shell may have gaps between its marks, so its centre is a mean and needn't be a level. Weight in a distant band can pull a mark far out, and the centre too.", "The shares of the highest filled and the lowest empty state are means over any states that are degenerate with them. Those within 0.3 eV can differ, since a flatter band nearby can outweigh that state.", "The empty d shell of Sr is projected on for the shares, and not for the counts.", "The d shell of Sr is wide enough to take in part of the neighbours' states, so its weight in the filled states can be too high.", "The remaining notes are on the crystal's structure and ground state.", "The gap in r²SCAN+rVV10 is typically 20 to 30% too narrow, by our tests."], "caution": "Some of these results are doubtful; see the notes after them.", "structure": {"cell": {"a": 12.945, "b": 4.345, "c": 5.982, "beta": 94.23}, "sites": [["Sr", "2a", 0, 0, 0], ["N", "4i", 0.1386, 0, 0.3475], ["H", "4i", 0.2117, 0, 0.2946], ["H", "8j", 0.1338, 0.1856, 0.4503], ["Cl", "4i", 0.3921, 0, 0.2009]], "relaxed_in": "r²SCAN+rVV10", "starting_structure": "a calculated one from the Alexandria database"}, "values": {"filled_shells": {"N 2p": {"electrons_per_atom": 4.4, "centre_eV": -3.5, "lower_mark_eV": -5.3, "upper_mark_eV": -0.4}, "H 1s": {"electrons_per_atom": 0.5, "centre_eV": -5.2, "lower_mark_eV": -5.4, "upper_mark_eV": -4.5}, "Cl 3p": {"electrons_per_atom": 5.8, "centre_eV": -0.78, "lower_mark_eV": -1.4, "upper_mark_eV": -0.4}}, "shares_within_0.3_eV_of_the_valence_band_top_percent": {"N 2p": 50, "Cl 3p": 43, "Sr 4d": 1, "the rest": 5}, "shares_within_0.3_eV_of_the_conduction_band_bottom_percent": {"H 1s": 23, "Cl 3p": 1, "N 2p": 1, "Sr 4d": 1, "the rest": 75}, "shares_of_the_highest_filled_state_percent": {"N 2p": 51, "Cl 3p": 45, "the rest": 4}, "shares_of_the_lowest_empty_state_percent": {"H 1s": 22, "the rest": 77}}, "ground_state": {"method": "r²SCAN+rVV10", "program": "our DFT code", "energy_above_hull_meV_per_atom": 0, "magnetic_order": "none"}, "notes_on_the_results": {"notes": ["The rest of the states lies in shells that aren't named, such as most elements' outer s, or in no orbital, as between the atoms. At the conduction-band bottom it is so large that the named shells are a poor description. Most metals' empty p shells aren't projected on, so their neighbours' counts and shares take in part of that weight.", "The remaining notes are on the crystal's structure and ground state.", "The crystal's relaxation began in space group P-1 with 11 atoms in the primitive cell, and ended within 0.03 Å of the higher symmetry of space group C2/m."]}, "run_times": {"this_property": ["Our DFT code, r²SCAN+rVV10 single point with density of states, 2 runs (11 atoms, 120 k-points, 1,260-point k-mesh for the density of states): 27 to 28 s each on 16 vCPUs (Intel Xeon).", "Of these, the runs added for the analysis of the shells (methods run: r²SCAN+rVV10) used 7.5 vCPU-minutes.", "Of these, the runs added for the analysis of the band edges (methods run: r²SCAN+rVV10) used 7.2 vCPU-minutes.", "A calculation may also rest on runs that weren't added for it."]}}